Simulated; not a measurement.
{"property": "migration barrier of a dopant or an impurity", "host": "Al2O3", "host_structure": "θ-phase", "guest": "Ga", "defect": "interstitial Ga", "charge": 1, "unpaired_electrons": 0, "choice_of_charge": "A rough first look in r²SCAN tried the charges +3 and +1. This one was taken as the lowest of those over part of the gap. It needn't be the stable one at a given Fermi level.", "definition": "The highest point of the lowest path that was found on which the guest can travel without end in at least one direction, counted from the defect's lowest form (a form is a relaxed local minimum), at a fixed charge and spin. As for diffusion in equilibrium, the path needn't pass through that form, though a guest that starts there has to get out of it first. The guest may take a host atom's site while that atom stays beside it (within 3.3 Å for the lowest form, unless the path has a lower one, and about 4.7 Å on the way, or 0.3 Å more in the larger cell). It leaves out the energy to form the defect, and any trapping at others.", "method": "Plane-wave PAW DFT in our DFT code, on the host's r²SCAN lattice, with the supercell fixed and all atoms free. Forms were relaxed from many starts and joined by climbing-image elastic bands, in r²SCAN at 420 eV, in 100 sites with one mean-value k-point. The search then went on from its low forms and hops in 240 sites with the Γ point. In all it took 160 relaxations and 133 bands in r²SCAN. r²SCAN's barrier is from single points on the deciding structures, at 520 eV with one mean-value k-point. HSE06's adds to each of those the change from r²SCAN to HSE06 in the 100-site cell, where both relaxed the forms and the bands. HSE06 had no search of its own. The barrier has no spin polarisation. Single points at 420 eV, with the searches' k-points, then tested the lowest form and the highest saddle against r²SCAN's triplet and, if that lay under 2.5 eV above, against a start with opposite spins. Warnings about magnetism can come from those. A charged cell has a uniform background, and no correction, which would nearly cancel in a barrier. There is no zero-point, thermal, spin–orbit or added dispersion term.", "known_errors": "Against measured barriers of interstitials, r²SCAN missed 13 in covalent semiconductors, mostly silicon, by 0.11 eV on average (at worst 0.75 too low); 5 of H, Li and He in TiO₂, SnO₂ and In₂O₃ by 0.42 eV on average (at worst 1.15 too low); and 10 loosely measured ones, most in nitrides, by 0.43 eV on average (at worst 1.15 too low). HSE06 did about as well. None was of a halogen or in HfO₂, ZrO₂ or Al₂O₃, and a measured barrier can include trapping or be along a harder direction. The search can miss a lower form or path. A second one, with other random starts and twice the effort, moved 3 of 97 barriers by over 0.1 eV. VASP, on the same structures, came within 0.02 eV of 18 r²SCAN barriers of closed-shell defects in hosts with a gap, on average, and 0.11 at worst.", "migration_barrier_eV": {"r2SCAN": 0.58, "HSE06": 0.62}, "r2SCAN_barrier_is_for_travel": "along [0 1 0]", "directions": {"about": "These are r²SCAN's as relaxed, and those by extent count from form A. Directions and planes are in the conventional cell, and stand for their equivalents, which together may span more dimensions than one path does. All but the lowest had a lighter search, and so are upper bounds.", "r2SCAN_barriers_by_extent_of_travel_eV": {"along [0 1 0]": 0.59, "within the (0 0 1) plane": 2.32, "in all three dimensions": 2.35}}, "path": {"about": "Structures and energies here are r²SCAN's as relaxed, before the final single points, and energies count from form A. A letter stands for all of a form's copies by symmetry, and a hop may be taken either way. Up to five of the lowest forms are listed, with those on the path. Other atoms than those named may lie well off their sites.", "forms": {"A": {"r2SCAN_energy_eV": 0.0, "is": "Ga between the sites. Nearest to the guest are 2 O at 1.89 to 1.90 Å, 1 O at 2.16 Å and 1 Al at 2.36 Å."}, "B": {"r2SCAN_energy_eV": 0.01, "is": "Ga 0.9 Å from a site of Al, with a displaced Al atom 2.3 Å from it. Nearest to the guest are 1 O at 1.85 Å, 2 O at 2.06 Å, 1 Al at 2.26 Å and 1 O at 2.27 Å."}, "C": {"r2SCAN_energy_eV": 0.01, "is": "Ga between the sites. Nearest to the guest are 3 O at 1.90 to 2.00 Å and 1 Al at 2.33 Å."}, "D": {"r2SCAN_energy_eV": 0.05, "is": "Ga between the sites. Nearest to the guest are 1 O at 1.85 Å and 2 O at 2.06 Å."}, "E": {"r2SCAN_energy_eV": 0.12, "is": "Ga between the sites. Nearest to the guest are 4 O at 1.95 to 2.09 Å."}}, "hops": [{"hop": 1, "between": ["D", "A"], "largest_moves": "Al by 1.1 Å and Ga by 1.1 Å", "r2SCAN_energies_along_it_eV": [0.05, 0.27, 0.59, 0.22, 0.0], "is_the_highest": true}, {"hop": 2, "between": ["A", "C"], "largest_moves": "Ga by 0.8 Å", "r2SCAN_energies_along_it_eV": [0.0, 0.07, 0.08, 0.08, 0.01]}], "a_sequence_of_hops_that_repeats": [1, 1, 2, 2], "at_the_highest_saddle": "Nearest to the guest are 1 O at 1.79 Å and 2 O at 2.16 to 2.17 Å.", "in_HSE06": "Its value is from another path than this one, which comes close in r²SCAN."}, "r2SCAN_as_relaxed_by_sites_in_the_supercell_eV": {"100": 0.58, "240": 0.59, "100, for the larger cell's form and saddle": 0.54}, "structures": {"about": "The cells are the host's r²SCAN ones. The atoms are those within 4.5 Å of the guest, in Å from it, as r²SCAN relaxed them. The saddle needn't lie beside the lowest form.", "space_group": "C2/m (12)", "conventional_cell_ang": [[11.807, 0.0, 0.0], [0.0, 2.909, 0.0], [-1.365, 0.0, 5.451]], "supercell_ang": [[2.729, 8.728, -10.903], [2.729, -8.728, -10.903], [-13.171, 0.0, 5.451]], "lowest_form": ["Ga 0.00 0.00 0.00", "O -1.76 -0.65 -0.26", "O -0.30 0.79 1.70", "O 1.13 0.84 -1.64", "Al 2.25 0.65 -0.24", "Al 1.29 -2.07 0.25", "Al -2.11 0.86 1.11", "O -0.07 -2.15 1.52", "O -1.56 2.14 -0.23", "O 2.52 -0.86 0.61", "O 0.97 -2.16 -1.51", "Al -2.03 -0.70 -2.05", "Al -0.23 -0.67 2.94", "Al -1.93 -2.19 0.94", "Al 1.24 -0.72 -2.71", "O -2.12 -0.73 2.26", "O 2.27 2.20 0.56", "O -0.64 -0.67 -3.19", "Al -1.93 2.21 -1.96", "O 1.64 -0.68 3.17", "Al -0.21 2.22 2.91", "Al 1.25 2.29 -2.71", "O -2.90 0.79 -2.29", "Al 1.26 3.60 0.26", "O 3.10 -0.67 -2.24", "O -2.13 2.31 2.29", "O -1.55 -3.58 -0.26", "O -3.81 0.78 0.57", "O -0.04 3.65 1.51", "O -0.63 2.21 -3.22", "O 0.90 3.66 -1.47", "O -0.55 0.78 4.09", "O 1.64 2.22 3.18", "Al -1.86 3.69 0.89", "O 2.22 -3.57 0.54", "O 4.18 0.78 -0.32", "O -2.90 -2.17 -2.28", "O 1.36 0.75 -4.05", "O -3.73 -2.16 0.55", "Al 2.59 0.76 3.44", "Al 4.23 -0.81 0.95", "O 3.11 2.24 -2.31"], "highest_saddle": ["Ga 0.00 0.00 0.00", "O 1.77 -0.30 0.06", "O -1.27 1.22 1.25", "O -0.06 1.15 -1.83", "Al -1.97 1.09 -0.41", "Al -1.51 -1.75 -0.55", "O -1.20 -1.82 1.23", "O -0.12 -1.80 -1.80", "Al 1.87 1.25 -1.33", "Al 1.97 -0.32 1.88", "O -2.62 -0.42 -0.93", "Al -1.47 -0.35 2.42", "Al 1.80 -1.86 -1.24", "O 1.41 2.54 -0.04", "O 0.47 -0.30 2.87", "O 1.89 -0.32 -2.50", "Al 0.00 -0.30 -3.17", "O 1.39 -3.20 -0.03", "Al 1.77 2.60 1.69", "O 2.75 1.20 2.04", "O -2.45 2.66 -0.88", "Al -1.42 2.66 2.37", "O -3.27 -0.32 1.99", "O 2.75 -1.84 2.03", "O 3.62 1.17 -0.87", "O 0.45 2.58 2.92", "O -1.84 -0.31 -3.47", "Al 1.75 -3.24 1.69", "Al 0.00 2.59 -3.15", "O 3.59 -1.80 -0.86", "O -2.41 -3.23 -0.83", "O 1.89 2.64 -2.56", "O -1.54 1.12 3.71", "Al -1.41 -3.27 2.33", "Al -1.44 4.04 -0.54", "O -1.07 4.05 1.18", "O 0.45 -3.21 2.93", "O -1.54 -1.76 3.71", "O -0.14 4.03 -1.78", "O 0.34 1.14 -4.30", "Al 0.30 1.15 4.31"]}, "warnings_in_any_run_including_those_set_aside": {"cutoff_below_recommended": "The cutoff of 420 eV is below the recommended 500 eV.", "neb_end_point": "The last end point is at least 0.056 eV higher than another geometry on the same side of the energy maximum, so the barrier from this end point is underestimated."}, "run_times": ["a first look at one charge, with several r²SCAN relaxations side by side, in our DFT code (101 atoms): 180 s on 16 vCPUs (AMD EPYC).", "a stretch of the search, which is many r²SCAN relaxations and elastic bands, in our DFT code, 3 runs (101 to 241 atoms): 1,520 to 6,242 s each on 16 vCPUs (AMD EPYC).", "r²SCAN single point, in our DFT code, 2 runs (101 atoms): 16 to 21 s each on 16 vCPUs (AMD EPYC).", "r²SCAN single point, at the higher cutoff and on the finer mesh, in our DFT code, 6 runs (241 atoms): 29 to 41 s each on 16 vCPUs (AMD EPYC).", "relaxations in r²SCAN and then in HSE06, in our DFT code, 3 runs (101 atoms): 64 to 71 s each on 16 vCPUs (AMD EPYC).", "elastic bands in r²SCAN and then in HSE06, with their ends' relaxations, in our DFT code, 3 runs (101 atoms): 216 to 396 s each on 16 vCPUs (AMD EPYC).", "HSE06 single point, in our DFT code (101 atoms): 31 s on 16 vCPUs (AMD EPYC).", "r²SCAN single points that test a closed shell against spin-polarised states, in our DFT code, 3 runs (101 to 241 atoms): 42 to 104 s each on 16 vCPUs (AMD EPYC)."]}